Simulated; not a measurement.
{"conductor": "RuAl (CsCl type)", "space_group": "Pm-3m (221)", "shape": "a free-standing wire along [100]", "atoms_in_the_bare_cut's_repeat": "Al6Ru6", "nominal_diameter_nm_at_r²SCAN's_lattice": 0.82, "series": ["The wires of RuAl (CsCl type) along [100]", "Conductors' bare wires of about 0.8 nm in diameter"], "about": "The ballistic conductance counts the channels that are open along the current, with the atoms at rest. It's the most that this perfect periodic structure could pass, with ideal contacts, and isn't a resistivity: a real line conducts far less once it's longer than a mean free path, and roughness can scatter its surface's states most.", "method": "Plane-wave PAW DFT in VASP, in r²SCAN, PBEsol and RPBE, at 450 eV, with the datasets Al and Ru_pv, about 11 Å of vacuum and no dipole correction. The structure is r²SCAN's, and in PBEsol and RPBE it's scaled evenly to that method's own bulk volume, without being relaxed again. The self-consistent run, which gives the work function, has a Gaussian smearing of 0.06 eV, and k-points that span 60 Å or more. In its fixed potential we took the bands and their slopes at 88 k-points in r²SCAN, on a mesh that is 4 times as fine near the Fermi level. Our own script then continued each level linearly across its cell of that mesh, found the chemical potential at 300 K, and averaged the number of open channels over the electrons' energies. The bulk's values are calculated likewise, along the same direction. The nominal diameter and cross-section are those of a cylinder that holds the conductor's atoms at the bulk's mean volume for an atom. The excess energy is at 0 K, over as much of the bulk crystal as its atoms make. 1 fΩ m² is 10⁻¹⁵ Ω m², and one quantum is 77.5 µS.", "structure_found_by": "Of the round cuts of about this diameter through the crystal, we took the one that breaks the fewest bonds for its girth and keeps near the formula, by a count of bonds and not by DFT. It keeps r²SCAN's bulk lattice along its axis, in the shortest repeat. PBEsol relaxed all its atoms, both as cut and from a shaken start with no symmetry. The shaken one ended no lower, to within 5 meV, so r²SCAN then relaxed the other. Longer repeats and other packings weren't searched, so it needn't be the lowest form, and a real wire might reconstruct or break up. r²SCAN's relaxation has 0.1 eV of smearing, and k-points that span 40 Å or more. With those it also tried a start with parallel moments and one with mixed signs. The cell is 0.058 eV lower with moments, so it was relaxed again with them, and the other methods start from those. Each method's final run also started from larger moments, whose state is taken, with no further relaxation, if it's over 3 meV lower. r²SCAN was also searched again with its final run's settings, from parallel and mixed moments, and the lowest settled state is taken if it's over 3 meV lower, in that method alone and with no further relaxation. Another magnetic order may be lower still.", "tests": "Our sums gave free electrons' exact conductance within 1% in one, two and three dimensions, but they can miscount at a node or a small gap, usually upwards, unless the mesh there is very fine. Several metals' bulk conductances are within about 1% of those that a second code, our DFT code, gave by another method, and CoSi's and CuAl2's within 3%. A finer mesh moved most tested bulks' by at most about 1%. In six wires, of Cu, Ru, Mo, NiAl, CoSi and NbAs, a cutoff of 600 eV, 5 Å more vacuum or denser k-points in the self-consistent run moved r²SCAN's conductance by at most 1.3%, its excess energy by 0.2% and its work function by 0.09 eV (2%). Two other settings matter more. ", "lab_check": "The conductance hasn't been checked against measurements. The work functions missed our check, on 24 clean faces of ten elements, in films of 1.5 nm or more, against Derry, Kern and Worth's recommended values (as arXiv:1902.07811 quotes them). On average r²SCAN's were 0.28 eV (5.9%) off, PBEsol's 0.20 eV (4.2%) and RPBE's 0.41 eV (8.7%), mostly too low, where our mark was 5%. Their changes between faces were 38 to 43% off, against a mark of 35%, though about 89% had the right sign.", "doubts": ["Some of these results are doubtful; see the notes after them."], "results": {"r²SCAN": {"ballistic_conductance_along": {"[100]": {"in_quanta_of_2e2_over_h": 5.51, "per_area_of_the_cross_section_per_fOhm_m2": 0.8, "the_bulk's_per_fOhm_m2": 1.27, "over_the_bulk's": 0.632, "quanta_with_the_chemical_potential_shifted_by_eV": {"-0.2": 8.9, "-0.1": 7.85, "+0.1": 6.57, "+0.2": 7.79}, "percent_in_the_up_spin": 55, "conductivity_over_the_bulk's_if_all_states_had_one_lifetime": 0.609}}, "density_of_states_at_the_chemical_potential_per_eV_and_atom_of_the_conductor": 0.483, "the_bulk's_density_of_states": 0.773, "work_function_eV": 4.34, "excess_energy_eV_per_atom": 1.106, "excess_energy_per_nominal_surface_J_m2": 2.75, "moments_in_the_atoms'_spheres_muB": {"least": -0.32, "most": 0.85, "sum": 1.47}}, "PBEsol": {"lengths_scaled_by": 0.9978, "ballistic_conductance_along": {"[100]": {"in_quanta_of_2e2_over_h": 8.15, "per_area_of_the_cross_section_per_fOhm_m2": 1.19, "the_bulk's_per_fOhm_m2": 1.28, "over_the_bulk's": 0.928, "quanta_with_the_chemical_potential_shifted_by_eV": {"-0.2": 9.71, "-0.1": 8.55, "+0.1": 8.86, "+0.2": 8.05}, "percent_in_the_up_spin": 52, "conductivity_over_the_bulk's_if_all_states_had_one_lifetime": 0.738}}, "density_of_states_at_the_chemical_potential_per_eV_and_atom_of_the_conductor": 0.99, "the_bulk's_density_of_states": 0.794, "work_function_eV": 4.4, "excess_energy_eV_per_atom": 1.142, "excess_energy_per_nominal_surface_J_m2": 2.86, "moments_in_the_atoms'_spheres_muB": {"least": -0.05, "most": 0.16, "sum": 0.39}}, "RPBE": {"lengths_scaled_by": 1.0125, "ballistic_conductance_along": {"[100]": {"in_quanta_of_2e2_over_h": 7.92, "per_area_of_the_cross_section_per_fOhm_m2": 1.12, "the_bulk's_per_fOhm_m2": 1.24, "over_the_bulk's": 0.904, "quanta_with_the_chemical_potential_shifted_by_eV": {"-0.2": 9.48, "-0.1": 8.86, "+0.1": 8.21, "+0.2": 8.17}, "percent_in_the_up_spin": 54, "conductivity_over_the_bulk's_if_all_states_had_one_lifetime": 0.738}}, "density_of_states_at_the_chemical_potential_per_eV_and_atom_of_the_conductor": 0.92, "the_bulk's_density_of_states": 0.855, "work_function_eV": 4.21, "excess_energy_eV_per_atom": 0.959, "excess_energy_per_nominal_surface_J_m2": 2.33, "moments_in_the_atoms'_spheres_muB": {"least": -0.13, "most": 0.42, "sum": 0.96}}, "PBEsol+SOC": {"no_result": "It's magnetic in PBEsol, and we added spin–orbit coupling only where there are no moments."}}, "agreement_on_the_conductance_per_area": {"[100]": {"range_across_methods_as_percent_of_their_mean": 37, "it_is": "below the bulk's in every method"}}, "inside_the_wire": {"about": "In r²SCAN. The shares of the conductance along [100] weigh each state by its projections on the atoms' spheres, which favour d orbitals.", "a_bond_joins_atoms_of_the_ideal_cut_within_A": 3.1, "percent_of_the_bulk's_bonds_lost": 31, "mean_change_in_a_bond's_length_percent": -1.3, "widest_distance_across_between_nuclei_A": 7.2, "percent_of_atoms_that_lost_a_bond": 83, "percent_of_the_conductance_on_those": 83}, "structure_in_r²SCAN": {"repeat_A": [[2.983, 0.0, 0.0]], "currents'_directions": {"[100]": [1.0, 0.0, 0.0]}, "atoms_A": [["Ru", 0.0, 3.796, 7.201], ["Al", 1.492, 5.326, 8.729], ["Al", 1.492, 5.517, 5.874], ["Al", 1.492, 2.47, 8.923], ["Ru", 0.0, 6.88, 7.323], ["Ru", 0.0, 3.92, 10.284], ["Al", 1.492, 2.289, 5.691], ["Ru", 0.0, 6.823, 10.227], ["Ru", 0.0, 3.99, 4.579], ["Ru", 0.0, 1.176, 7.393], ["Al", 1.492, 8.204, 8.814], ["Al", 1.492, 5.41, 11.609]], "their_moments_muB": [0.65, 0.0, -0.01, -0.01, -0.28, -0.28, -0.03, -0.37, 0.85, 0.86, 0.02, 0.02]}, "notes_on_the_results": {"doubts": ["It has moments in r²SCAN, unlike the bulk in these runs. r²SCAN tends to overestimate a metal's moments, so they may be too large or spurious.", "The methods differ by over half on the largest moment, which is part of their spread."]}, "run_times": ["r²SCAN relaxation of a bulk crystal, in VASP (2 atoms): 20 s on 16 vCPUs (AMD EPYC).", "r²SCAN bands of a bulk crystal, in VASP (2 atoms): 431 s on 16 vCPUs (Intel Xeon).", "PBEsol relaxation of a bulk crystal, in VASP, 2 runs (2 atoms): 6 to 12 s each on 16 vCPUs (AMD EPYC, Intel Xeon).", "PBEsol bands of a bulk crystal, in VASP (2 atoms): 132 s on 16 vCPUs (Intel Xeon).", "RPBE relaxation of a bulk crystal, in VASP, 2 runs (2 atoms): 7 to 16 s each on 16 vCPUs (AMD EPYC).", "RPBE bands of a bulk crystal, in VASP (2 atoms): 176 s on 16 vCPUs (Intel Xeon).", "PBEsol bands with spin–orbit coupling of a bulk crystal, in VASP (2 atoms): 924 s on 16 vCPUs (AMD EPYC).", "PBEsol relaxation of a wire, in VASP, 2 runs (12 atoms): 289 to 329 s each on 16 vCPUs (AMD EPYC).", "r²SCAN relaxation of a wire, in VASP, 2 runs (12 atoms): 241 to 837 s each on 16 vCPUs (AMD EPYC, Intel Xeon).", "r²SCAN single point of a wire, in VASP, 5 runs (12 atoms): 330 to 2,784 s each on 16 vCPUs (AMD EPYC, Intel Xeon).", "r²SCAN relaxation of a wire, in VASP, which ended unfinished (12 atoms): 840 s on 16 vCPUs (Intel Xeon).", "r²SCAN bands of a wire, in VASP (12 atoms): 1,654 s on 16 vCPUs (AMD EPYC).", "r²SCAN single point of a bulk crystal, in VASP (2 atoms): 65 s on 16 vCPUs (AMD EPYC).", "PBEsol bands of a wire, in VASP (12 atoms): 683 s on 16 vCPUs (AMD EPYC).", "PBEsol single point of a wire, in VASP (12 atoms): 201 s on 16 vCPUs (AMD EPYC).", "PBEsol single point of a bulk crystal, in VASP (2 atoms): 18 s on 16 vCPUs (AMD EPYC).", "RPBE bands of a wire, in VASP (12 atoms): 929 s on 16 vCPUs (Intel Xeon).", "RPBE single point of a wire, in VASP (12 atoms): 232 s on 16 vCPUs (AMD EPYC).", "RPBE single point of a bulk crystal, in VASP (2 atoms): 31 s on 16 vCPUs (AMD EPYC)."]}